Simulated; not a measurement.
{"formula": "HfV5Mo6", "space_group": "Immm", "property": "electric field gradients and quadrupole couplings", "method": {"name": "r²SCAN", "program": "dft", "known_error": "In our tests on 74 crystals, 83 quadrupole couplings of various elements lay typically 10% from the measured ones, and within 25% four times in five, though small ones can be far off."}, "notes": ["Spin–orbit coupling is left out, which can move the gradients at and beside Hf. In our tests it moved some heavy elements' by next to nothing, and Bi's in Bi₂Se₃ by over half."], "caution": "Some of these results are doubtful; see the notes after them.", "values": {"sites": null}, "structure": {"cell": {"a": 4.398, "b": 6.212, "c": 13.086}, "sites": [["Hf", "2a", 0, 0, 0], ["V", "2d", 0.5, 0, 0.5], ["V", "4i", 0, 0, 0.3328], ["V", "4j", 0.5, 0, 0.1687], ["Mo", "4h", 0, 0.2386, 0.5], ["Mo", "8l", 0, 0.2557, 0.1714]], "relaxed_in": "r²SCAN", "starting_structure": "a calculated one from the Alexandria database"}, "ground_state": {"method": "r²SCAN", "program": "dft", "energy_above_hull_meV_per_atom": 86, "magnetic_order": "none"}, "notes_on_the_results": {"notes": ["The gradients are for atoms at rest. Vzz is the tensor's principal value of largest size, in 10²¹ V/m², and η its asymmetry. C_Q is the size of eQVzz/h, for ⁵¹V, which has spin 7/2 and Q = −52 mb (Stone, IAEA, INDC(NDS)-0833, 2021). A site's number counts its element's sites in the structure's order. None is given as a value, since a gradient at V didn't settle.", "At V1, Vzz = −0.56 along a and η = 0.74, so ⁵¹V has C_Q = 0.708 MHz and its highest NQR line at 0.143 MHz. A coarser mesh of k-points changes it by 19%.", "The gradient at V2 didn't settle, since its Vzz of about +0.27 changes by 0.11 on a coarser mesh of k-points.", "The gradient at V3 didn't settle, since its Vzz of about +0.16 changes by 0.05 on a coarser mesh of k-points.", "By Löwdin's projections, V1's d orbitals hold 3.88 electrons, and dxy + dx²−y² − (dxz + dyz)/2 − dz² is −0.02, with z along the axis of Vzz. These counts move charge from anions to cations, so they compare only between sites with like neighbours, and to about 0.03 electron. A positive imbalance makes Vzz more positive, but uneven p orbitals, which aren't counted, often outweigh it.", "Vzz at other sites: Hf −3.78, Mo1 +2.71 (with η = 0.84, so of unsure sign), Mo2 +3.16.", "At another element's site that isn't called unsure, a coarser mesh of k-points may change the gradient by up to a quarter, or by 0.04 × 10²¹ V/m² where it is small."]}, "run_times": {"this_property": ["r²SCAN single point with electric field gradients (12 atoms, 1,080 k-points): 15 s on 16 vCPUs (AMD EPYC).", "r²SCAN single point with electric field gradients (12 atoms, 480 k-points): 50 s on 4 vCPUs (Intel Xeon).", "r²SCAN single point (12 atoms, 480 k-points): 76 s on 4 vCPUs (Intel Xeon).", "Together these used 12 vCPU-minutes."]}}